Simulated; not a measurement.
{"formula": "Ti3Ir", "space_group": "Pm-3n", "property": "relaxed structure and ground state", "method": {"name": "vdW-DF-cx", "program": "VASP 6.6.1", "in_general": "The crystal is relaxed with density functional theory in VASP, a plane-wave PAW code, using vdW-DF-cx, a nonlocal van der Waals functional, with spin. DFT starts from a learned potential's guess (PET-MAD or PET-OMat) where that lies near the starting structure, and from the starting structure too where the guess goes far. A few collinear magnetic orders are tried wherever a moment survives, and the relaxation keeps the starting symmetry unless such an order lowers it. All this is at 0 K, for perfectly ordered crystals, without zero-point energy, spin–orbit coupling or a Hubbard U. VASP gives the energies, forces and stresses, and our own optimiser moves the atoms and the cell, with the stress corrected for the finite cutoff."}, "values": {"volume_Å3_per_atom": 15.25, "density_g_per_cm3": 9.14, "formation_energy_eV_per_atom": -0.581, "band_gap_eV": 0.0, "magnetic_order": "none"}, "structure": {"cell": {"a": 4.96}, "sites": [["Ti", "6c", 0.25, 0, 0.5], ["Ir", "2a", 0, 0, 0]], "relaxed_in": "vdW-DF-cx", "starting_structure": "a measured one from the Crystallography Open Database", "before_relaxation": {"space_group": "Pm-3n", "cell": {"a": 5.009}, "sites": [["Ti", "6c", 0.25, 0, 0.5], ["Ir", "2a", 0, 0, 0]]}}, "measured": ["Measured at an unlisted temperature: a = 5.009 Å (Eremenko et al., Soviet Powder Metallurgy and Metal Ceramics 5, 487, 1966; COD 1537950). The relaxed volume is 2.9% smaller."], "notes_on_the_results": {"notes": ["Relaxed Ti₃Ir: space group Pm-3n, 8 atoms in the primitive cell, 15.25 Å³ per atom, 9.14 g/cm³", "Neighbours: Ti has 10 Ti (2 at 2.48 and 8 at 3.04 Å) and 4 Ir at 2.77 Å. Ir has 12 Ti at 2.77 Å [icosahedron].", "Formation energy: −0.581 eV per atom, from ω-Ti (space group P6/mmm; vdW-DF-cx puts this form 14 meV per atom lower than hcp Ti) and fcc Ir (space group Fm-3m).", "Magnetism: no moments. No lower state came from starting with parallel or opposed spins.", "Band gap (vdW-DF-cx): none, so it is a metal. The density of states at the Fermi level, averaged over about 0.1 eV, is 1.48 per eV per atom."]}, "run_times": {"this_calculation": ["VASP, vdW-DF-cx single point, 8 runs (8 atoms): from 27 s (256 k-points, light settings) to 99 s (256 k-points, spin-polarised, light settings) on 16 vCPUs, summing to 8.7 min.", "VASP, vdW-DF-cx single point (16 atoms, 128 k-points, spin-polarised, light settings): 5.0 min on 32 vCPUs (AMD EPYC).", "The learned potential PET-OMat, finite-difference Hessian to precondition DFT's relaxation (8 atoms): 6 s on 4 vCPUs (AMD EPYC).", "VASP, vdW-DF-cx relaxation (8 atoms, 256 k-points, 3 steps): 1.9 min on 16 vCPUs (AMD EPYC).", "VASP, vdW-DF-cx single point with band energies (8 atoms, 500 k-points, bands at 44 k-points): 91 s on 16 vCPUs (AMD EPYC).", "Together these used 5.9 vCPU-hours."]}}